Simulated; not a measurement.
{"material": "Al0.67Sc0.33N with O on 12.5% of the anion sites and compensating vacancies on 4.17% of the cation sites, stress-free", "wanted": "its permittivity, stiffness and piezoelectric constants", "series": ["Wurtzites with 6 O on anion sites and 2 cation vacancies, in a cell of 48 formula units, stress-free: the host changes", "Al0.67Sc0.33N with 3n O on anion sites and n cation vacancies, in a cell of 48 formula units, stress-free: the number n changes"], "method": "Plane-wave PAW DFT in our DFT code, at 0 K, in a neutral periodic cell of 48 formula units, Al30Sc16N42O6, with a smooth cutoff centred at 570 eV (510 in HSE06). Structures were searched with the learned potential PET-MAD, and relaxed on the forces of r²SCAN+rVV10. The cations are in one fixed quasi-random arrangement. Vacancies and guest anions are on the lowest sites that a search of the stress-free phase found. The cell's a and c are relaxed, and it keeps its hexagonal shape. Values in r²SCAN, PBEsol, LDA and HSE06 are each relaxed again in that functional, on its own lattice. Gaps are between the last filled and the first empty level on four k-points that include Γ, after a search for lower electronic states. Optical permittivities and Born charges are by perturbation theory, on k-points that our DFT code refines. The ions' harmonic response, the stiffness and the Berry phases are by finite differences on the k-point (¼, ¼, ¼), and in HSE06 on those four points.", "definitions": "Permittivities are relative and at fixed strain, stiffnesses are at fixed field, and piezoelectric constants are the proper ones. All are those of one domain, with no part from moving walls, hopping defects or a change of phase. Axis 3 is c, from a cation to the anion that it bonds along c, and the tensors are averaged about it. d33f = e33/C33 and e31f = e31 − e33·C13/C33 are a clamped film's, kt² = e33²/(e33² + ε₀·ε33·C33), and the sound speed is the longitudinal one at open circuit. The effective polar frequency is that at which one vibration with all the Born charges' strength would give the ions' part of the permittivity. The shifts are means along axis 3, for a field or a strain along it, and linearity is tested only there. Coordinations are Hoppe's effective ones.", "known_errors": ["Mean errors of r²SCAN+rVV10 against measurements at room temperature, with marks that were set beforehand: undoped wurtzites' stiffness, 5% on 15 values (mark 10%); undoped wurtzites' piezoelectric constants, 17% on 6 values (mark 20%); undoped wurtzites' static permittivity, 8% on 5 values (mark 15%); AlScN's stiffness, 5% on 14 values (mark 10%) and 8% on 6 changes with doping (mark 50%); AlScN's piezoelectric constants e, 10% on 11 values (mark 20%) and 22% on 2 changes with doping (mark 50%); AlScN's piezoelectric constants d, 13% on 7 values (mark 30%); d33 in wurtzite alloys other than AlScN, 57% on 4 values (mark 30%), which misses; their gain in d33, 37% on 6 changes with doping (mark 50%); AlN alloys' coupling, 36% on 7 values (mark 30%) and 65% on 2 changes with doping (mark 50%), which misses; AlN alloys' sound speed, 6% on 5 values (mark 7%) and 20% on 3 changes with doping (mark 50%); AlN alloys' static permittivity, 19% on 8 values (mark 20%); wurtzites' optical permittivity, 12% on 11 values (mark 10%) and 37% on 5 changes with doping (mark 50%), which misses.", "For AlN and its alloys alone, the sizes were off by these amounts: static permittivity −35 to +15% (9 values); constants e −13 to +24% (14 values); constants d −22 to +28% (9 values); coupling −4 to +94% (7 values); stiffness −16 to +14% (19 values); optical permittivity −6 to −3% (3 values).", "Most alloys' measured values are films' or resonators', and laboratories differ by up to about half, so that error may not all be the method's. Strained films, GaN's piezoelectric constants and hosts other than AlN, GaN and ZnO weren't checked against measurements.", "Against denser k-meshes, in three alloys, the semilocal permittivities, stiffnesses and e33 moved by 0.2% at most, and the shears' e by under 2%.", "In 8 polar cells VASP, along our DFT code's patterns of shifts, differed on average by 12.6% in the ions' part of ε33, 1.2% in e33 and 0.3% in C33.", "In 12 nitride alloys, the standard deviation between two or three quasi-random arrangements was 0 to 8% in e33, 1 to 12% in d33f and 0 to 5% in ε33."], "phases": {"wurtzite": {"static_permittivity_33": {"r²SCAN+rVV10": 12.97, "r²SCAN": 12.95, "PBEsol": 13.87, "LDA": 13.65, "HSE06": 12.73}, "static_permittivity_11": {"r²SCAN+rVV10": 9.06, "r²SCAN": 9.09, "PBEsol": 9.6, "LDA": 9.42, "HSE06": 8.86}, "optical_permittivity_33": {"r²SCAN+rVV10": 4.88, "r²SCAN": 4.85, "PBEsol": 5.33, "LDA": 5.29, "HSE06": 4.63}, "optical_permittivity_11": {"r²SCAN+rVV10": 4.73, "r²SCAN": 4.71, "PBEsol": 5.13, "LDA": 5.1, "HSE06": 4.5}, "e33_C_per_m2": {"r²SCAN+rVV10": 2.47, "r²SCAN": 2.37, "PBEsol": 2.58, "LDA": 2.72, "HSE06": 2.44}, "e31_C_per_m2": {"r²SCAN+rVV10": -0.63, "r²SCAN": -0.6, "PBEsol": -0.64, "LDA": -0.68, "HSE06": -0.61}, "e15_C_per_m2": {"r²SCAN+rVV10": -0.22, "r²SCAN": -0.21, "PBEsol": -0.22, "LDA": -0.23, "HSE06": -0.21}, "d33_pm_per_V": {"r²SCAN+rVV10": 23.1, "r²SCAN": 21.1, "PBEsol": 29.4, "LDA": 32.2, "HSE06": 22.6}, "d31_pm_per_V": {"r²SCAN+rVV10": -8.0, "r²SCAN": -7.3, "PBEsol": -10.1, "LDA": -11.0, "HSE06": -7.8}, "d15_pm_per_V": {"r²SCAN+rVV10": -2.3, "r²SCAN": -2.2, "PBEsol": -2.4, "LDA": -2.4, "HSE06": -2.1}, "d33f_pm_per_V": {"r²SCAN+rVV10": 13.15, "r²SCAN": 12.37, "PBEsol": 15.46, "LDA": 16.16, "HSE06": 12.93}, "e31f_C_per_m2": {"r²SCAN+rVV10": -2.17, "r²SCAN": -2.03, "PBEsol": -2.43, "LDA": -2.66, "HSE06": -2.14}, "thickness_coupling_kt2_percent": {"r²SCAN+rVV10": 22.0, "r²SCAN": 20.3, "PBEsol": 24.5, "LDA": 26.7, "HSE06": 21.9}, "C33_GPa": {"r²SCAN+rVV10": 187, "r²SCAN": 191, "PBEsol": 167, "LDA": 168, "HSE06": 189}, "C11_GPa": {"r²SCAN+rVV10": 279, "r²SCAN": 279, "PBEsol": 265, "LDA": 277, "HSE06": 283}, "C12_GPa": {"r²SCAN+rVV10": 140, "r²SCAN": 137, "PBEsol": 137, "LDA": 146, "HSE06": 139}, "C13_GPa": {"r²SCAN+rVV10": 117, "r²SCAN": 115, "PBEsol": 116, "LDA": 123, "HSE06": 118}, "C44_GPa": {"r²SCAN+rVV10": 95, "r²SCAN": 95, "PBEsol": 90, "LDA": 95, "HSE06": 98}, "sound_speed_along_c_km_per_s": {"r²SCAN+rVV10": 8.49, "r²SCAN": 8.52, "PBEsol": 8.15, "LDA": 8.2, "HSE06": 8.52}, "gap_eV": {"r²SCAN+rVV10": 3.56, "r²SCAN": 3.58, "PBEsol": 3.12, "LDA": 3.08, "HSE06": 4.52}, "lattice_constants_A": {"r²SCAN+rVV10": [3.271, 4.958], "r²SCAN": [3.273, 4.979], "PBEsol": [3.278, 4.941], "LDA": [3.255, 4.883], "HSE06": [3.273, 4.962]}, "what_explains_them_in_r²SCAN+rVV10": {"c_over_a": 1.516, "mean_u": 0.4042, "least_and_most_buckling_of_a_column_A": [0.02, 0.63], "volume_per_cation_site_A3": 22.97, "density_g_per_cm3": 3.333, "by_element": {"Al": {"coordination": 4.0, "bond_A": 1.898, "bader_charge_e": 2.5, "born_charge_11_33_e": [2.62, 2.72], "shift_against_N_pm_per_MV_per_cm": 0.27, "shift_against_N_pm_per_percent_of_strain": 1.04}, "Sc": {"coordination": 4.0, "bond_A": 2.067, "bader_charge_e": 1.91, "born_charge_11_33_e": [3.07, 3.32], "shift_against_N_pm_per_MV_per_cm": 0.52, "shift_against_N_pm_per_percent_of_strain": 2.12}, "N": {"coordination": 3.8, "bond_A": 1.941, "bader_charge_e": -2.3, "born_charge_11_33_e": [-2.74, -2.82]}, "O": {"coordination": 2.8, "bond_A": 1.922, "bader_charge_e": -1.52, "born_charge_11_33_e": [-2.12, -2.71], "shift_against_N_pm_per_MV_per_cm": 0.06, "shift_against_N_pm_per_percent_of_strain": -0.45}}, "largest_shear_stress_that_the_held_shape_leaves_GPa": 0.4, "vacancies'_and_guest_anions'_sites": [{"what": "cation vacancy", "bonded_sites": ["N", "O", "O", "O"], "nearest_vacancy_A": 5.9}, {"what": "cation vacancy", "bonded_sites": ["N", "O", "O", "O"], "nearest_vacancy_A": 5.9}, {"what": "O", "bonded_sites": ["Al", "Al", "Sc", "vacancy"], "nearest_vacancy_A": 2.0}, {"what": "O", "bonded_sites": ["Sc", "Sc", "Sc", "vacancy"], "nearest_vacancy_A": 2.0}, {"what": "O", "bonded_sites": ["Al", "Sc", "Sc", "vacancy"], "nearest_vacancy_A": 2.0}, {"what": "O", "bonded_sites": ["Al", "Al", "Al", "vacancy"], "nearest_vacancy_A": 2.0}, {"what": "O", "bonded_sites": ["Sc", "Sc", "Sc", "vacancy"], "nearest_vacancy_A": 2.0}, {"what": "O", "bonded_sites": ["Al", "Sc", "Sc", "vacancy"], "nearest_vacancy_A": 2.0}], "effective_polar_frequency_11_33_per_cm": [608, 465], "ions'_part_of_the_permittivity_33": {"linear": 8.09, "between fields of ±1 MV/cm": 8.08}, "with_the_ions_clamped": {"e33_C_per_m2": -0.44, "C33_GPa": 351}, "ions'_part_of_e33_C_per_m2": {"linear": 2.91, "between strains of ±0.5%": 2.91}}}}, "changes": {"from": "AlN with Sc on 33.3% of the cation sites, stress-free", "the wurtzite phase's static permittivity along c": {"r²SCAN+rVV10": 0.04, "r²SCAN": 0.06, "PBEsol": -0.04, "LDA": -0.11, "HSE06": -0.05, "methods_agree_on_the_sign": "no"}, "the wurtzite phase's e33, in C/m²": {"r²SCAN+rVV10": -0.05, "r²SCAN": -0.04, "PBEsol": -0.11, "LDA": -0.13, "HSE06": -0.09, "methods_agree_on_the_sign": "yes"}, "the wurtzite phase's d33 with its plane clamped, in pm/V": {"r²SCAN+rVV10": 1.09, "r²SCAN": 1.05, "PBEsol": 0.94, "LDA": 0.87, "HSE06": 0.76, "methods_agree_on_the_sign": "yes"}, "the wurtzite phase's thickness coupling kt², in %": {"r²SCAN+rVV10": 1.0, "r²SCAN": 1.0, "PBEsol": 0.5, "LDA": 0.3, "HSE06": 0.5, "methods_agree_on_the_sign": "yes"}, "the wurtzite phase's C33, in GPa": {"r²SCAN+rVV10": -22, "r²SCAN": -22, "PBEsol": -18, "LDA": -19, "HSE06": -19, "methods_agree_on_the_sign": "yes"}}, "r²SCAN+rVV10_structure_of_the_wurtzite_phase": {"cell_A": [[9.813, 0.0, 0.0], [0.0, 11.331, 0.0], [0.0, 0.0, 9.915]], "fractional_positions": {"Al": "0.9989 0.0118 0.0023; 0.1684 0.2437 0.0095; 0.9956 0.1593 0.2548; 0.9915 0.0044 0.5045; 0.1504 0.2516 0.4975; 0.9912 0.1662 0.7524; 0.1594 0.9299 0.2552; 0.9916 0.4902 0.5223; 0.9900 0.6672 0.7258; 0.1588 0.9225 0.7528; 0.3341 0.1690 0.2660; 0.5114 0.4101 0.2643; 0.5100 0.2483 0.5028; 0.3450 0.4969 0.0205; 0.5042 0.7476 0.0026; 0.5106 0.9209 0.2612; 0.5116 0.7504 0.5056; 0.5041 0.9128 0.7476; 0.8327 0.2466 0.0012; 0.6688 0.1630 0.2591; 0.6731 0.9980 0.5060; 0.8308 0.2477 0.5051; 0.6720 0.1643 0.7500; 0.8225 0.4100 0.7542; 0.6636 0.4971 0.0006; 0.8354 0.9232 0.2578; 0.6775 0.5025 0.5072; 0.8271 0.7500 0.5177; 0.6683 0.6684 0.7574; 0.8355 0.9234 0.7512", "Sc": "0.1619 0.4108 0.2265; 0.0100 0.4872 0.9650; 0.1580 0.7539 0.9925; 0.1522 0.7521 0.4986; 0.3336 0.9986 0.0033; 0.4990 0.2547 0.9998; 0.3346 0.9968 0.4871; 0.3254 0.1668 0.7332; 0.5017 0.4198 0.7380; 0.3380 0.6792 0.2407; 0.3292 0.4963 0.4775; 0.3341 0.6680 0.7503; 0.6694 0.9995 0.9971; 0.8359 0.4121 0.2475; 0.8386 0.7536 0.9831; 0.6777 0.6701 0.2442", "N": "0.9958 0.0011 0.1947; 0.1645 0.2251 0.2022; 0.9898 0.1650 0.4454; 0.1412 0.4109 0.4480; 0.9960 0.0048 0.6946; 0.0012 0.1749 0.9438; 0.1916 0.4057 0.0014; 0.9806 0.6533 0.5153; 0.1459 0.9273 0.4420; 0.1570 0.7600 0.7126; 0.0005 0.6602 0.9210; 0.1528 0.9307 0.9431; 0.3388 0.0027 0.2268; 0.5017 0.2462 0.2146; 0.3307 0.1846 0.4615; 0.5213 0.4109 0.4577; 0.3332 0.9857 0.7003; 0.5137 0.2423 0.6944; 0.3236 0.1694 0.9417; 0.4996 0.4291 0.9466; 0.3523 0.4958 0.2231; 0.5102 0.7679 0.1917; 0.3431 0.6803 0.4533; 0.5203 0.9103 0.4506; 0.5143 0.7519 0.6961; 0.3413 0.6597 0.9719; 0.5006 0.9022 0.9371; 0.6697 0.0029 0.2089; 0.8329 0.2340 0.1931; 0.6702 0.1621 0.4512; 0.8328 0.4119 0.4603; 0.6688 0.0007 0.7000; 0.8324 0.2485 0.6962; 0.6752 0.1715 0.9391; 0.8167 0.4059 0.9449; 0.6593 0.4926 0.1918; 0.6718 0.6657 0.4540; 0.8346 0.9133 0.4513; 0.6804 0.5098 0.6972; 0.8237 0.7596 0.7133; 0.6590 0.6591 0.9514; 0.8488 0.9305 0.9384", "O": "0.1404 0.2305 0.6786; 0.9923 0.4960 0.1728; 0.1737 0.7801 0.1982; 0.9759 0.4944 0.7137; 0.3362 0.5052 0.6805; 0.8287 0.7780 0.1874"}}, "run_times": ["one phase's search with PET-MAD, and its r²SCAN+rVV10 relaxations in our DFT code, 2 runs (94 atoms): 1,202 to 3,523 s each on 8 vCPUs (AMD EPYC).", "r²SCAN+rVV10 relaxations and responses to fields and strains, for 1 phase, in our DFT code (94 atoms): 651 s on 16 vCPUs (AMD EPYC).", "the phases relaxed again in r²SCAN, in our DFT code, with steps from PET-MAD (94 atoms): 46 s on 8 vCPUs (AMD EPYC).", "r²SCAN relaxations and responses to fields and strains, for 1 phase, in our DFT code (94 atoms): 692 s on 16 vCPUs (AMD EPYC).", "the phases relaxed again in PBEsol, in our DFT code, with steps from PET-MAD (94 atoms): 39 s on 8 vCPUs (AMD EPYC).", "PBEsol relaxations and responses to fields and strains, for 1 phase, in our DFT code (94 atoms): 308 s on 16 vCPUs (AMD EPYC).", "the phases relaxed again in LDA, in our DFT code, with steps from PET-MAD (94 atoms): 51 s on 8 vCPUs (AMD EPYC).", "LDA relaxations and responses to fields and strains, for 1 phase, in our DFT code (94 atoms): 259 s on 16 vCPUs (AMD EPYC).", "HSE06 relaxations and responses to fields and strains, for 1 phase, in our DFT code (94 atoms): 134 s on one H200."]}